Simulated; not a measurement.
{"title": "Selective deposition: binding and first reactions of GaCl₃ [gallium trichloride] on bare Mo(110)", "notation": "A star marks what is bound to the surface.", "series": [{"series": "Selective deposition: GaCl₃ [gallium trichloride] on each surface", "what_changes": "the surface"}, {"series": "Selective deposition: each precursor on bare Mo(110)", "what_changes": "the precursor"}], "method": {"slab": "The slab was cut from the bulk crystal, with 4 atomic layers. The lowest 2 are held at the bulk's places. For this record DFT relaxed all but the 32 held atoms of the slab's 64 (Mo₆₄), in a periodic cell of 10.89 by 10.89 Å at 109° (1.12 nm²) that is 25 Å high.", "dft": "Plane-wave PAW DFT, with a cutoff of 510 eV (around which the plane waves fade out), a 3×3 mesh of k-points centred on Γ, Gaussian smearing of 0.2 eV and a dipole correction. Each gas is one molecule in a box, at the same cutoff. Structures were converged on r²SCAN+rVV10's own forces, to 0.03 eV/Å unless a doubt says otherwise, by our optimiser, in which a learned potential only chooses the next point. Each energy is then a single point with a search for lower electronic states, magnetic ones included. The values in optB88-vdW, rev-vdW-DF2 and RPBE are such single points on r²SCAN+rVV10's structures, and not those methods' own minima or saddles. RPBE has no dispersion term, so can put a state that dispersion binds, as it does a large adsorbed molecule, far too high.", "search_for_poses": "Poses of the whole molecule were proposed by the learned potential PET-MAD-S 1.6.0 and another learned potential, from 208 starts and by brief heating. DFT relaxed 9 of the lowest. The bound state is the lowest that stayed whole, of those and of the reactions' own starts, and a lower one may exist.", "search_for_reactions": "The sorts of reaction were chosen by rule, from the molecule's groups and the face's sites. Each was searched with the potential PET-MAD (PET-MAD-S 1.6, learned from r²SCAN without spin), with D3(BJ) added, from many docked starts at a few sites of each kind and from the lowest poses, by climbing from half-made bonds and by driving them. DFT followed the likeliest paths of the likeliest sorts, going by their tops and by how firmly their products are held. A product is its own path's, and a lower one may lie at another site. No barrier was searched for between the gas, the bound state and a path's own start. A lower path, or another reaction altogether, may exist.", "warnings": "The optimiser's points go through the program's interface for dynamics, which can warn of a trajectory's energy whenever the search jumps to an unrelated structure. A real change of electronic state at a given structure shows against its single point, and is then listed as a doubt.", "states": "All of these are r²SCAN+rVV10's, unless a key names another method. An atom's number is its place in the cell, and a bonded neighbour is any atom within about 1.3 times the sum of the covalent radii, which at a saddle can be a mere contact. Energies count from the surface before the step, with any arriving gas far away. The dipole is the whole cell's, and is positive where its positive end is on top. Positions are those of the molecule and the atoms that hold it, with the vacuum along +z."}, "known_errors": ["This method's transition states missed our check against measurements: r²SCAN+rVV10 put 18 of 19, mostly of small molecules on silicon and metals, lower against the gas than experiments do, and was off by 0.38 eV on average (76% of their mean size, or 3.7 decades in a rate at 250 °C), and rev-vdW-DF2 by 0.30 eV (59%). A second check judged r²SCAN+rVV10's mean errors by pass marks that we fixed beforehand. Its measurements are mostly of small molecules, and its desorptions mostly of weakly bound ones, near 200 K. The 55 free-energy barriers to desorption from metals were 22% off, mostly too high, which passes, but is no better than guessing one value for all (rev-vdW-DF2 was 30% off, mostly too low, and misses). Without Au and Ag r²SCAN+rVV10's error is 32%, which would miss. The 31 on bare oxides and graphite were 18% off, which passes (rev-vdW-DF2 was 29% off, and misses). The 20 prefactors of desorption were 1.5 decades off, mostly too high, which only just passes, but is no better than guessing one value for all. The 16 free-energy barriers to a first reaction on metals were 26% off, mostly too low, which misses (rev-vdW-DF2 was 26% off, mostly too low, and misses). The 14 free-energy barriers to a layer's decomposition on metals were 51% off, mostly too high, which misses, and is no better than guessing one value for all (rev-vdW-DF2 was 50% off, and misses). The worst was four times too high, in a perfect layer that left its fragments no free site, and 3 more layers gave no value. The 10 chances that a precursor reacts at a collision were 4.2 decades off, too high in 8, which misses, and is no better than guessing one value for all (rev-vdW-DF2 was 4.0 decades off, too high in 8, and misses). About half of those references are our estimates from the dose that saturates a face, whereas the calculation is for its best site. The 12 chances that H₂ or CH₄ reacts at a collision with a metal were 1.6 decades off, too high in 12, which passes (rev-vdW-DF2 was 1.0 decades off, too high in 10, and passes). The 43 full layers' densities were 27% off, which misses. On metals the outcome was right for 42 of 43 molecules that react on heating, and 18 of 27 that leave whole, which misses. Another 5 of its slowest cases hadn't ended. No rate was checked for a precursor of Mo, Ru or Hf, on a native oxide, or for any precursor on a layer.", "In r²SCAN+rVV10, 39 bound states moved by 0.02 eV on average (1% of the binding), and by 0.2 eV at most. The tops of 34 fastest reactions moved by 0.11 eV (11% of the barrier): four were lower by 0.1 to 0.5 eV, and three were higher, the worst by 0.8 and 1.2 eV. Once a slower reaction's top fell by 0.5 eV, which made it the fastest. Both searches share their potentials and their rules for sites, so they can miss the same path.", "Outside the rates, energies are electronic ones, extrapolated to no smearing, with no zero-point, thermal or entropy terms and no spin–orbit coupling. They hold for this slab and coverage, and the slab's size wasn't varied for this case.", "The face is one ideal slab, without steps, defects or impurities other than any that its description names, and it carries one such molecule in each cell.", "These are calculated steps on ideal slabs, and no forecast of whether or where a film grows, even where the methods agree. A rule that we built on such steps called 22 of 50 published cases of selective deposition rightly (44%), where always saying “no selectivity” gets 25."], "doubts": ["Some of these results are doubtful; see the notes after them."], "binding": {"relaxed_poses_above_the_lowest_in_r²SCAN+rVV10_eV": "0.00 (it reacted), 0.60 (it reacted), 0.63 (it reacted), 0.63 (it reacted), 0.73 (it reacted), 0.73 (it reacted), 0.82 (it reacted), 0.82 (it reacted), 1.14 (it reacted). These are the relaxations' own energies, before any search for a lower magnetic state."}, "reactions": [{"sort": "scission of its Ga–Cl bond", "equation": "GaCl₃ → Ga* + Cl* + Cl* + Cl*, in which further bonds part too", "reacting_bonds": {"where_the_path's_search_began": "over one Mo atom", "bonds_to_break": ["Ga65–Cl67"], "pairs_that_the_search_drew_together": ["Ga65–Mo49", "Cl67–Mo49"]}, "outcome": "No barrier was found along this path. DFT followed it downhill to the reacted state. It starts 0.46 eV below the reactants apart, with the gas's nearest atom 4.2 Å from one of the surface's. The product has a lower form, which a learned potential found and DFT relaxed, and the way to it wasn't calculated. The reaction energy is that form's.", "doubts": ["Some of these results are doubtful; see the notes after them."], "values": [{"quantity": "reaction energy with all the products on the surface, from the reactants apart", "eV": {"r²SCAN+rVV10": -5.3, "optB88-vdW": -5.03, "rev-vdW-DF2": -5.1, "RPBE": -3.3}, "agreement": "The slab's 3 methods with dispersion agree on the sign, and span 0.27 eV, or 5% of r²SCAN+rVV10's value. RPBE, without dispersion, has the same sign as r²SCAN+rVV10."}], "states": [{"state": "the path's start", "is": "no minimum, but the point from which DFT's free relaxation began, as the potential's search placed it", "energy_eV": -0.46, "lengths_Å": {"Ga65–Cl67": 2.11, "Ga65–Mo49": 4.54, "Cl67–Mo49": 4.21}}, {"state": "the path's end", "is": "a minimum", "energy_eV": -4.97, "lengths_Å": {"Ga65–Cl67": 3.11, "Ga65–Mo49": 2.67, "Cl67–Mo49": 2.58}, "bonded_neighbours_Å": {"Mo49": "Cl67 2.58, 10 Mo at 2.63 to 3.18, Ga65 2.67", "Ga65": "Mo49 2.67, Mo53 2.98, Mo52 2.99", "Cl67": "Mo50 2.55, Mo61 2.55, Mo49 2.58"}, "bader_charges_e": {"Mo49": 0.09, "Ga65": 0.22, "Cl67": -0.66, "sum over the atoms from the gas": -1.75}, "work_function_eV": 4.48, "dipole_e_Å": 0.21, "other_bonds_since_the_reactants": "Mo50–Cl67, Mo51–Cl68, Mo52–Ga65, Mo52–Cl68, Mo53–Ga65, Mo53–Cl66, Mo56–Cl66, Mo56–Cl68 and 2 more formed, and Ga65–Cl66 and Ga65–Cl68 parted"}, {"state": "the settled product", "bonded_neighbours_Å": {"Mo49": "Cl67 2.57, 10 Mo at 2.63 to 3.17, Ga65 2.70", "Ga65": "Mo52 2.64, Mo49 2.70, Mo53 2.80", "Cl67": "Mo50 2.53, Mo61 2.54, Mo49 2.57"}, "bader_charges_e": {"Mo49": 0.15, "Ga65": 0.11, "Cl67": -0.65}, "work_function_eV": 4.5, "dipole_e_Å": 0.19}], "positions_Å": {"the settled product": "Mo49 3.69 5.12 12.67; Mo50 2.70 7.73 12.61; Mo51 5.52 -0.08 12.62; Mo52 4.50 2.53 12.65; Mo53 6.32 5.19 12.64; Mo56 7.29 2.56 12.62; Mo57 9.12 5.13 12.60; Mo61 0.88 5.14 12.62; Mo63 2.70 0.02 12.63; Ga65 4.95 4.01 14.78; Cl66 7.83 4.22 14.55; Cl67 2.23 6.13 14.52; Cl68 4.17 0.67 14.55"}, "notes_on_the_results": {"doubts": ["In its product's settled form a further bond (Ga–Cl) is 38% longer than in the gas, and so has all but parted.", "By the path's end, Mo51–Cl68, Mo52–Ga65, Mo52–Cl68, Mo53–Ga65, Mo53–Cl66, Mo56–Cl66, Mo56–Cl68 and Mo57–Cl66 formed, and Ga65–Cl66 and Ga65–Cl68 parted too. The energies include that."]}}], "rates": {"about": "Rates are by transition-state theory, from each named method's energies on r²SCAN+rVV10's structures, with a value for each temperature. The spread is the range of the methods' logarithms. rev-vdW-DF2 and optB88-vdW are close kin, so their agreement shows little. Gases are ideal, with their translation, rigid rotation, symmetry number and spin. Calculated vibrations are r²SCAN+rVV10's harmonic ones, of the whole molecule and of the surface's light atoms that it engages. A small imaginary one counts as real, and any under 50 cm⁻¹ is raised to that. Every site is taken to cover 0.2 nm², to match the calculated one, to ignore its neighbours and to trap each molecule that strikes it while it's empty. Desorption follows from that by detailed balance. “At once” marks a constant over kT/h, about 10¹³ s⁻¹, where this theory fails and no spread is given. A reaction's rate is how fast an unreacted site is converted for good, if that were its only reaction. A product can fall back until its by-product leaves, or until a further step uses it up, which is assumed to take a second. Only the time that a site spends unreacted is counted, so a rate can exceed that step's. The rate includes the wait for a molecule, so it can't exceed the collisions, and methods that all reach that limit may still differ on the barrier. Tunnelling, other conformers and a weakly bound molecule's free gliding are left out, so the spread isn't the whole error. These are single steps on an ideal face, and not rates of growth.", "celsius": [150, 250, 350, 450], "gas_pressure_Pa": 10, "log10_collisions_with_a_site_per_second": [4.3, 4.2, 4.2, 4.2], "reactions": [{"equation": "GaCl₃ → Ga* + Cl* + Cl* + Cl*, in which further bonds part too", "note": "No barrier was found on the path to its product, so its rate is an upper limit.", "vibrations": "calculated", "log10_chance_that_a_colliding_molecule_reacts_before_it_leaves": {"r²SCAN+rVV10": [0.0, 0.0, 0.0, 0.0], "rev-vdW-DF2": [0.0, 0.0, 0.0, 0.0], "optB88-vdW": [0.0, 0.0, 0.0, 0.0], "spread": [0.0, 0.0, 0.0, 0.0]}, "log10_rate_per_site_per_second": {"r²SCAN+rVV10": [4.3, 4.2, 4.2, 4.2], "rev-vdW-DF2": [4.3, 4.2, 4.2, 4.2], "optB88-vdW": [4.3, 4.2, 4.2, 4.2], "spread": [0.0, 0.0, 0.0, 0.0]}}]}, "notes_on_the_results": {"doubts": ["No bound state of the whole molecule was found, as the poses that DFT relaxed reacted.", "The search for poses also met a reacted state (GaCl₃ → Ga* + Cl* + Cl* + Cl*) at about -5.8 eV in r²SCAN+rVV10, below the bound molecule and every product on the surface that is given. No path to it is given, so the molecule may be held more firmly than these values and rates suggest."]}, "run_times": ["placing of the adsorbate's starts, by geometry alone: 2 s on 4 vCPUs (AMD EPYC).", "relaxations with a learned potential, and not DFT, 2 runs (68 atoms): 2 to 20 s each on one shared H100.", "anneals by molecular dynamics, and relaxations with a learned potential, and not DFT, 2 runs (68 atoms): 35 to 45 s each on one shared H100.", "search for poses with the learned potential PET-MAD-S 1.6.0 and D3 (68 atoms): 646 s on 16 vCPUs (AMD EPYC).", "r²SCAN+rVV10 relaxation, with the learned potential PET-MAD choosing the steps, 11 runs (64 to 68 atoms): 94 to 2,639 s each on 16 vCPUs (AMD EPYC, Intel Xeon).", "r²SCAN+rVV10 single point, with a search for lower electronic states, 4 runs (64 to 68 atoms): 466 to 1,284 s each on 16 vCPUs (AMD EPYC, Intel Xeon).", "r²SCAN+rVV10 relaxation of a molecule in the DFT code, with the learned potential PET-MAD choosing the steps (4 atoms): 17 s on 8 vCPUs (AMD EPYC).", "r²SCAN+rVV10 single point of a molecule in the DFT code, with a search for lower electronic states (4 atoms): 129 s on 8 vCPUs (Intel Xeon).", "search for the step's paths with the learned potential PET-MAD and D3(BJ) (68 atoms): 374 s on 16 vCPUs (AMD EPYC).", "r²SCAN+rVV10 search for saddles and their ends in the DFT code, with the learned potential PET-MAD choosing the steps (68 atoms): 366 s on 32 vCPUs (AMD EPYC).", "rev-vdW-DF2 single point, with a search for lower electronic states, 3 runs (64 to 68 atoms): 264 to 408 s each on 16 vCPUs (AMD EPYC, Intel Xeon).", "optB88-vdW single point, with a search for lower electronic states, 3 runs (64 to 68 atoms): 252 to 484 s each on 16 vCPUs (AMD EPYC, Intel Xeon).", "RPBE single point, with a search for lower electronic states, 3 runs (64 to 68 atoms): 260 to 1,212 s each on 16 vCPUs (AMD EPYC, Intel Xeon).", "rev-vdW-DF2 single point of a molecule in the DFT code, with a search for lower electronic states (4 atoms): 14 s on 8 vCPUs (Intel Xeon).", "optB88-vdW single point of a molecule in the DFT code, with a search for lower electronic states (4 atoms): 78 s on 8 vCPUs (Intel Xeon).", "RPBE single point of a molecule in the DFT code, with a search for lower electronic states (4 atoms): 53 s on 8 vCPUs (Intel Xeon).", "r²SCAN+rVV10 force constants by finite differences in the DFT code (68 atoms): 1,884 s on 16 vCPUs (Intel Xeon).", "r²SCAN+rVV10 force constants by finite differences in the DFT code (4 atoms): 145 s on 8 vCPUs (Intel Xeon)."]}